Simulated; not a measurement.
{"formula": "Ba2Nd2Fe4O11", "space_group": "Cmmm", "property": "altermagnetism and spin splitting", "method": {"name": "r²SCAN+U (U = 2.5 eV on Fe)", "program": "our DFT code", "known_error": "Its classing of a given order agreed with a second analysis for all 137 antiferromagnets in our tests, so it is as sure as the calculated order and structure."}, "notes": ["The class leaves out the moments of the 4f electrons that are held in the core, and so holds only while those have no order of their own.", "The remaining notes are on the crystal's structure and ground state.", "Nd is calculated as trivalent, with its 4f electrons held in the core, so their moment and levels are left out. Its PAW file is pslibrary's, regenerated with an added f projector that was set by agreement with VASP.", "In our tests on oxides, the gap in r²SCAN with a U missed measured ones by 0.5 eV on average, and was about as often too wide as too narrow.", "r²SCAN+U can choose the wrong magnetic order, or give one to a crystal that really has none."], "values": {"is_altermagnet_without_4f_moments": false, "largest_spin_moment_within_a_sphere_without_4f_moments_μB": 3.83}, "structure": {"cell": {"a": 7.988, "b": 15.589, "c": 3.906}, "sites": [["Ba", "4e", 0.25, 0.25, 0], ["Nd", "4g", 0.27, 0, 0], ["Fe", "4j", 0, 0.125, 0.5], ["Fe", "4j", 0, 0.3761, 0.5], ["O", "2c", 0.5, 0, 0.5], ["O", "4i", 0, 0.0922, 0], ["O", "4i", 0, 0.3817, 0], ["O", "4j", 0, 0.2473, 0.5], ["O", "8q", 0.2411, 0.1055, 0.5]], "relaxed_in": "r²SCAN+U (U = 2.5 eV on Fe)", "starting_structure": "a calculated one from the Materials Project"}, "ground_state": {"method": "r²SCAN+U", "program": "our DFT code", "energy_above_hull_meV_per_atom": 2, "magnetic_order_without_4f_moments": "antiferromagnetic"}, "notes_on_the_results": {"notes": ["In the calculated order, spins are opposed in all of the Fe2–Fe2 pairs at 3.86 Å and in all of the Fe1–Fe1 pairs at 3.90 Å. An element's sites are numbered as they come in the structure. The real crystal's pattern can be another.", "It isn't an altermagnet, since a translation takes one spin's atoms to the other's, which makes the two spins' bands the same at every k-point. None of the orders that were searched is one."]}}